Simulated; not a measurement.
{"defect": "a vacancy of O", "passivant": "N", "place": "0.7 Å into the amorphous Al₂O₃ from interface 1, orthorhombic Hf₀.₅Zr₀.₅O₂(100) under amorphous Al₂O₃", "stack": "orthorhombic Hf₀.₅Zr₀.₅O₂(100) on amorphous Al₂O₃", "series": ["the passivants of one O vacancy (at O253, a vacancy of O) in a stack of orthorhombic Hf₀.₅Zr₀.₅O₂(100) on amorphous Al₂O₃, by the passivant"], "model": "The clean cell has 285 atoms and is 11.3 × 11.3 Å in the plane. It repeats 13 Å of orthorhombic Hf₀.₅Zr₀.₅O₂ and 11 Å of amorphous Al₂O₃, with no vacuum. The periodic stack has 13 Å of orthorhombic Hf₀.₅Zr₀.₅O₂(100), at its own lattice, and 11 Å of amorphous Al₂O₃, with two abrupt interfaces and no hydrogen. The crystal's longest axis is normal to the interfaces, so it is polarised along them, and not across them. The glass was melted and quenched between the crystal's faces, with springs to keep the crystal whole, on the learned potential NEP89, and then annealed on the learned potential PET-MAD, while a restraint kept the layers from polarising along the normal. This one was chosen from 8 that r²SCAN relaxed, by their energies, gaps, built-in fields and odd coordinations. It was made with Hf, of which Zr then replaced half, in an ordered pattern. r²SCAN aged it by keeping whichever of 322 local disturbances lowered it, and relaxed its atoms and its period. The disorder of so small a cell leaves a built-in field of about 0.3 V/nm in the orthorhombic Hf₀.₅Zr₀.₅O₂, in r²SCAN. It is one model of many possible local structures.", "method": "Plane-wave PAW DFT in our DFT code, with waves that fade out about a cutoff of 510 eV and end at 561, the one k-point (¼, ¼, ¼) and 0.01 eV of Gaussian smearing. The meta-GGA r²SCAN and the screened hybrid HSE06 each relaxed all the atoms, at a fixed lattice. The learned potential PET-MAD, which knows no charge, relaxed 36 starts of the bare defect and 48 with the passivant, and proposed their forms. Rough neutral single points, and then the relaxed states' orbitals, suggested which charges could be stable with the Fermi level between about 0.0 and 5.8 eV on HSE06's scale below. No charge past ±4 was tried, nor past ±2 in a cell that differs from the clean one only by an O atom or an added H. This case is an exception, as its search went on to +5. r²SCAN relaxed the likeliest forms, and any that were built by rule, with the charge +2, +1 or 0 when bare and +5, +4, +3, +2, +1, 0 or −1 with the passivant. In each charge that the bare defect or the passivated one held, it also relaxed any new form among the lowest two that another learned potential found from those forms and 32 or more distortions. For the bare and the passivated defect that search had two rounds, whose starts and forms are counted together, repeats included. The second had more and other distortions, and handed up to twice as many forms to r²SCAN. At the last, a form with another O on the guest's site also counted if the guest was near that site and bonded to that O, or about as near as in the form that it replaced. HSE06 relaxed the lowest of them, and further starts. Each charge's lowest state was then solved again with a free spin and a search for lower electronic states. A charge counts only if it stays at the defect, and its periodic images are removed by this study's own solution of Komsa and Pasquarello's model for layered dielectrics. The single points are only of the charges that HSE06 holds. So small a cell can't show a shallow level. A layer's band edges are calculated apart, in the same functional on a k-mesh, and lined up by the potential at its inner atoms. They are the bulk material's, and lack a thin layer's confinement, though a monolayer's are those of the lone sheet. A crystal's have r²SCAN's shift from spin–orbit coupling, which nothing else has, and a glass's lie in the tails of its bands. No energy has vibrations or temperature.", "known_errors": "Against 10 measured activation energies of H₂'s reaction with dangling bonds and of the H's loss, with zero-point terms, HSE06 was 0.35 eV off on average (16% of their size). That missed our marks, but beat predicting no change between like cases. The others' mean misses were: HISS 0.36 eV (17%), r²SCAN 0.39 eV (18%). At the Si and Ge of a channel, its barriers counted from H₂ in the gas were on average 0.33 eV too low (21%), and its energies to free an H atom 0.48 eV too high (18%). Some of the measured barriers count from H₂ dissolved in the oxide, which could move that first error by 0.1 eV (6%) either way. Those are all in Si, SiGe, SiC or SiO₂, and no other material's, passivant's or step's energy was checked. r²SCAN's anharmonic X–H stretches were on average 2.6% from 12 measured ones, some of them on free surfaces. That failed our check, as it did no better between like cases than predicting no change. Against 10 measured levels of dangling bonds at Si and SiC under SiO₂, HSE06 was 0.58 eV off on average (28% of the gap). That failed our check, as it did no better between like cases than predicting no change. On Si its +1/0 levels were on average 0.31 eV too low (28%), and its 0/−1 levels 0.13 eV too high (12%). On SiC those of a C adatom over a second-layer C, which may not be the measured centre, were 2.01 eV too high (62%). Against 46 measured levels of main-group defects in bulk crystals, placed in the middle of such stacks' channels, HSE06 gave a value for 43, and was 0.13 eV off on average (7% of the gap). That missed our marks, but beat predicting no change between like cases. Against 24 measured levels of transition metals placed likewise, HSE06 was 0.18 eV off on average (13% of the gap). That passed our check. Against 9 measured levels in insulators, which are less surely assigned, HSE06 gave a value for 7, and was 0.54 eV off on average (8% of the insulator's calculated gap), mostly too low. That missed our marks, but beat predicting no change between like cases. Against 36 measured valence offsets at insulators, HSE06 was 0.73 eV off on average (36% of their size), mostly too low. That missed our marks, but beat predicting no change between like cases. HSE06's isotropic hyperfine couplings were a median of 22% from 9 measured ones. That missed our marks, but beat predicting no change between like cases. A 4×4 k-mesh moved r²SCAN's formation energies of seven defects by up to 0.03 eV (about 1%) in a stack on Si that is 12 Å wide, and a Si vacancy's by 0.18 eV (about 5%) in one of 11 Å. The search for forms had one round unless the method says two, and it can miss a lower one, above all in a glass. After one round, a harder search put some charge over 0.1 eV lower in r²SCAN in 18 of 70 random defects, by 0.55 eV on average (19% of those formation energies) and up to 1.3. After two, a third round did so in 8 of 50 others, by 0.47 eV on average (23% of those formation energies) and up to 1.0. A state with fewer than two unpaired electrons had our DFT code's light search for lower electronic states, and its standard one lowered none of 180 such states. In 139 defects, VASP's r²SCAN levels on the same structures differed by 0.02 eV on average (0.8% of the first layer's HSE06 gap). In 73 cases drawn at random, a wider search from another seed found a passivated form over 0.1 eV lower in r²SCAN for 21, by up to 3.44 eV (74% of its binding energy). In 69 cases, VASP's r²SCAN binding energy on the same structures differed by 0.03 eV on average (0.5%).", "notes": ["In HSE06's charge +5 the passivant has left the vacancy's neighbours, and bonds only to O274 and O261. That charge's energies and levels are those of the open vacancy with the passivant beside it.", "In HSE06's charge +2 and +1 the passivated vacancy has moved or spread, by the test that the bare one has. Such a charge's energies and levels include that rearrangement.", "In HSE06 the valence band of amorphous Al₂O₃ reaches into the gap of orthorhombic Hf₀.₅Zr₀.₅O₂, to 0.36 eV, so a level or a Fermi level under that lies in that band.", "Bare: No vacancy was annealed. An ionic glass can close up around an ionised one, so charge +2 may reach lower forms, which would raise its levels. In two bulk cells of amorphous IGZO, anneals gained 0.5 to 0.9 eV, though much of that may have been the glass's own ageing.", "Bare: A level within about 1 eV of an edge of amorphous Al₂O₃ may be that of a carrier which the glass traps by itself, beside the defect.", "With the passivant: In HSE06 these atoms have left their sites in the clean stack, by up to 2.7 Å: in charge +4, N286 and O274; in charge +2 and +1, N286 and O149. The energies and levels of such a charge include that rearrangement.", "With the passivant: A level within about 1 eV of an edge of amorphous Al₂O₃ may be that of a carrier which the glass traps by itself, beside the defect."], "conventions": "Edges, levels and orbitals count from each functional's own valence edge of orthorhombic Hf₀.₅Zr₀.₅O₂, where that layer comes nearest to the bare defect. A built-in field makes that edge vary with depth, which moves any energy that changes the charge. A binding energy is what it takes to remove the passivant, and a reaction energy is negative where passivation gives energy off. An energy at an edge or at mid-gap has the Fermi level there in orthorhombic Hf₀.₅Zr₀.₅O₂, and each defect in its lowest held charge. Atoms keep their numbers in the clean stack, added ones follow those, and z runs across the layers. Each near atom is at its periodic image nearest the defect, so a bond may cross the cell's edge. An IAO charge is an atom's charge in our DFT code's intrinsic atomic orbitals.", "band_edges_eV": {"HSE06": {"orthorhombic Hf₀.₅Zr₀.₅O₂": {"valence": 0.0, "conduction": 5.57}, "amorphous Al₂O₃": {"valence": 0.36, "conduction": 5.79}}, "HISS": {"orthorhombic Hf₀.₅Zr₀.₅O₂": {"valence": 0.0, "conduction": 6.44}, "amorphous Al₂O₃": {"valence": 0.36, "conduction": 6.86}}, "TASK": {"orthorhombic Hf₀.₅Zr₀.₅O₂": {"valence": 0.0, "conduction": 5.2}, "amorphous Al₂O₃": {"valence": 0.46, "conduction": 6.58}}, "r²SCAN": {"orthorhombic Hf₀.₅Zr₀.₅O₂": {"valence": 0.0, "conduction": 4.45}, "amorphous Al₂O₃": {"valence": 0.44, "conduction": 4.82}}, "G₀W₀ from HSE06, in the bulk crystal, on HSE06's scale, with no like correction to the defect's levels": {"known_error": "G₀W₀'s edges aren't shown to be better than the hybrids'. It has no vertex terms or vibrations, its gap of Si is 1.41 eV, or 26% over the 1.12 measured at room temperature, and a start from r²SCAN made seven crystals' gaps 6 to 15% narrower.", "orthorhombic Hf₀.₅Zr₀.₅O₂": {"valence": -0.77, "conduction": 5.62}}}, "binding_energy_eV": {"against a free N atom": {"with both in charge +2": {"HSE06": 1.43, "HISS": 1.24, "r²SCAN": 1.43}, "with both in charge +1": {"HSE06": 3.98, "HISS": 3.83, "r²SCAN": 3.95}, "with both in charge 0": {"HSE06": 5.78, "HISS": 5.93, "r²SCAN": 5.99}, "at the valence edge": {"HSE06": 5.99, "HISS": 7.23}, "at mid-gap": {"HSE06": 2.54, "HISS": 1.95, "r²SCAN": 3.29}, "at the conduction edge": {"HSE06": 8.93, "HISS": 9.18, "r²SCAN": 8.7}}}, "reaction_energy_at_mid-gap_eV": {"exchanging atoms with N₂ molecules": {"HSE06": 2.37, "HISS": 2.74, "r²SCAN": 1.5}, "from NH₃, giving off 3/2 H₂": {"HSE06": 3.48, "HISS": 3.97, "r²SCAN": 2.49}}, "effect on the gap of orthorhombic Hf₀.₅Zr₀.₅O₂": {"bare, it has a deep level in the gap; with the passivant, it has a deep level in the gap, but in charge +5 the passivant has left the vacancy, though the search didn't reach charge +7, which may be lower": ["HSE06", "HISS", "TASK", "r²SCAN"]}, "lowest_held_charges_as_the_Fermi_level_rises_through_that_gap": {"bare": {"HSE06": ["+2", "+1", "0"], "HISS": ["+2", "+1", "0"], "TASK": ["+2", "+1", "0"], "r²SCAN": ["+2", "+1", "0"]}, "passivated": {"HSE06": ["+5", "+4", "+2", "+1", "−1"], "HISS": ["+5", "+4", "+2", "+1", "−1"], "TASK": ["+5", "+3", "+2", "+1", "−1"], "r²SCAN": ["+5", "+4", "+3", "+2", "+1", "−1"]}}, "charge_transition_levels_eV": {"bare": {"+2/+1": {"HSE06": 4.42, "HISS": 5.1, "TASK": 3.94, "r²SCAN": 3.6}, "+1/0": {"HSE06": 4.76, "HISS": 5.52, "TASK": 4.41, "r²SCAN": 4.04}}, "passivated": {"+5/+4": {"HSE06": 1.34, "HISS": 1.75, "TASK": 0.77, "r²SCAN": 0.55}, "+4/+3, which are never the lowest together in HSE06": {"HSE06": 1.75, "HISS": 2.18, "TASK": 0.54, "r²SCAN": 0.69}, "+4/+2": {"HSE06": 1.61, "HISS": 2.12, "TASK": 0.76, "r²SCAN": 0.72}, "+3/+2, which are never the lowest together in HSE06": {"HSE06": 1.47, "HISS": 2.06, "TASK": 0.97, "r²SCAN": 0.74}, "+2/+1": {"HSE06": 1.87, "HISS": 2.51, "TASK": 1.16, "r²SCAN": 1.08}, "+1/0, which are never the lowest together in HSE06": {"HSE06": 2.96, "HISS": 3.43, "TASK": 2.05, "r²SCAN": 2.0}, "+1/−1": {"HSE06": 2.69, "HISS": 3.31, "TASK": 1.88, "r²SCAN": 1.87}, "0/−1, which are never the lowest together in HSE06": {"HSE06": 2.41, "HISS": 3.19, "TASK": 1.72, "r²SCAN": 1.73}}}, "agreement_of_the_functionals": {"spread_of_the_binding_energy_at_mid-gap": "1.34 eV, or 53% of HSE06's binding energy", "all_give_the_reaction_with_the_elements_one_sign": true}, "bare_at_mid-gap_in_HSE06": [{"charge": "+2", "net_spin_moment_mu_B": 0, "atoms": [{"atom": "Al200", "bonds_angstrom": {"O227": 1.825, "O283": 1.835, "O254": 1.861, "O261": 1.875, "O217": 1.916}, "iao_charge": 1.26, "iao_charge_in_the_clean_stack": 1.26}, {"atom": "Al180", "bonds_angstrom": {"O211": 1.735, "O137": 1.756, "O265": 1.758, "O237": 1.928, "O149": 2.086}, "iao_charge": 1.22, "iao_charge_in_the_clean_stack": 1.2}, {"atom": "Hf47", "bonds_angstrom": {"O120": 1.989, "O137": 2.039, "O130": 2.04, "O274": 2.088, "O261": 2.167, "O110": 2.179}, "iao_charge": 1.58, "iao_charge_in_the_clean_stack": 1.58}], "distances_across_the_defect_angstrom": {"Al180–Hf47": 3.26, "Al200–Hf47": 3.61, "Al200–Al180": 4.44}, "new_bonds_angstrom": {"Al153–O255": 2.19, "Al200–O254": 1.86}, "largest_move_of_a_host_atom_angstrom": {"within 5 Å": 0.71, "beyond": 0.2}, "included_correction_for_periodic_images_eV": 0.19}], "passivated_in_HSE06": [{"charge": "+5", "net_spin_moment_mu_B": 0, "atoms": [{"atom": "N286", "bonds_angstrom": {"O274": 1.211, "O261": 1.285}, "bond_angles_degrees": [110.9], "iao_charge": 0.37}, {"atom": "Zr45", "bonds_angstrom": {"O95": 1.967, "O122": 2.052, "O139": 2.068, "O112": 2.073, "O110": 2.284, "O254": 2.349}, "iao_charge": 1.63, "iao_charge_in_the_clean_stack": 1.63}, {"atom": "O261", "bonds_angstrom": {"N286": 1.285, "Al200": 1.918, "Hf47": 2.527}, "bond_angles_degrees": [92.9, 119.4, 146.6], "iao_charge": -0.4, "iao_charge_in_the_clean_stack": -0.83}, {"atom": "O149", "bonds_angstrom": {"Al161": 1.926, "Hf49": 2.111, "Zr42": 2.237}, "bond_angles_degrees": [95.2, 104.4, 145.4], "iao_charge": -0.82, "iao_charge_in_the_clean_stack": -0.81}, {"atom": "Al180", "bonds_angstrom": {"O211": 1.713, "O137": 1.731, "O265": 1.752, "O237": 1.808}, "bond_angles_degrees": [91.6, 92.7, 100.0, 107.6, 119.2, 147.2], "iao_charge": 1.28, "iao_charge_in_the_clean_stack": 1.2}, {"atom": "Al172", "bonds_angstrom": {"O223": 1.782, "O228": 1.786, "O217": 1.807, "O243": 1.875}, "bond_angles_degrees": [87.6, 100.6, 101.3, 117.9, 120.0, 122.6], "iao_charge": 1.31, "iao_charge_in_the_clean_stack": 1.34}, {"atom": "Al192", "bonds_angstrom": {"O228": 1.729, "O233": 1.74, "O237": 1.77, "O231": 1.856}, "bond_angles_degrees": [90.3, 91.1, 99.3, 118.5, 126.1, 131.1], "iao_charge": 1.36, "iao_charge_in_the_clean_stack": 1.32}, {"atom": "O274", "bonds_angstrom": {"N286": 1.211, "Hf47": 2.348, "Zr41": 2.798}, "bond_angles_degrees": [90.0, 104.2, 150.4], "iao_charge": -0.28, "iao_charge_in_the_clean_stack": -0.83}], "new_bonds_angstrom": {"Hf47–O99": 2.09, "Al153–O255": 2.12, "Al172–O243": 1.88, "Al192–O231": 1.86, "Al200–O254": 1.84, "O261–N286": 1.28, "O274–N286": 1.21}, "broken_bonds_angstrom": {"Zr45–O261": 3.07, "O149–Al180": 2.7, "Al172–O261": 3.27, "Al192–O274": 3.07, "Al201–O243": 2.53}, "largest_move_of_a_host_atom_angstrom": {"within 5 Å": 1.14, "beyond": 0.37}, "localised_orbitals": [{"eV": 2.65, "spin": "both", "filling": 0.0, "share_on_the_near_atoms": 0.96, "largest_shares": {"N286": 0.48, "O274": 0.23, "O261": 0.16}}], "included_correction_for_periodic_images_eV": 1.36}, {"charge": "+4", "net_spin_moment_mu_B": 1, "atoms": [{"atom": "N286", "bonds_angstrom": {"O261": 1.307, "O274": 1.337, "Hf47": 2.229}, "bond_angles_degrees": [107.5, 109.8, 121.6], "iao_charge": 0.1}, {"atom": "O261", "bonds_angstrom": {"N286": 1.307, "Al180": 1.967}, "bond_angles_degrees": [119.5], "iao_charge": -0.4, "iao_charge_in_the_clean_stack": -0.83}, {"atom": "Zr41", "bonds_angstrom": {"O129": 1.984, "O235": 2.066, "O120": 2.088, "O108": 2.134, "O145": 2.14, "O100": 2.17}, "iao_charge": 1.65, "iao_charge_in_the_clean_stack": 1.66}, {"atom": "O274", "bonds_angstrom": {"N286": 1.337, "Al200": 1.902, "Zr45": 2.284}, "bond_angles_degrees": [105.1, 108.1, 129.9], "iao_charge": -0.47, "iao_charge_in_the_clean_stack": -0.83}, {"atom": "Zr45", "bonds_angstrom": {"O122": 2.051, "O95": 2.052, "O112": 2.068, "O139": 2.084, "O274": 2.284, "O110": 2.321, "O254": 2.446}, "iao_charge": 1.67, "iao_charge_in_the_clean_stack": 1.63}, {"atom": "Hf47", "bonds_angstrom": {"O130": 1.925, "O137": 1.982, "O120": 1.985, "O99": 2.089, "O110": 2.21, "N286": 2.229}, "iao_charge": 1.47, "iao_charge_in_the_clean_stack": 1.58}, {"atom": "Al172", "bonds_angstrom": {"O228": 1.755, "O223": 1.772, "O217": 1.797, "O243": 1.915}, "bond_angles_degrees": [87.3, 101.1, 102.3, 113.4, 120.7, 124.6], "iao_charge": 1.35, "iao_charge_in_the_clean_stack": 1.34}, {"atom": "Al192", "bonds_angstrom": {"O228": 1.73, "O237": 1.746, "O233": 1.758, "O231": 1.879}, "bond_angles_degrees": [91.2, 91.7, 97.3, 116.3, 116.6, 140.3], "iao_charge": 1.36, "iao_charge_in_the_clean_stack": 1.32}], "new_bonds_angstrom": {"Zr45–O274": 2.28, "Hf47–O99": 2.09, "Hf47–N286": 2.23, "Al172–O243": 1.91, "Al180–O261": 1.97, "Al192–O231": 1.88, "Al200–O254": 1.88, "Al200–O274": 1.9, "O261–N286": 1.31, "O274–N286": 1.34}, "broken_bonds_angstrom": {"Zr41–O274": 4.75, "Zr45–O261": 4.29, "Hf47–O261": 2.94, "Hf47–O274": 3.14, "Al172–O261": 3.64, "Al192–O274": 3.9, "Al200–O261": 2.42}, "largest_move_of_a_host_atom_angstrom": {"within 5 Å": 2.74, "beyond": 0.54}, "hirshfeld_spins": {"N286": 0.5, "O261": 0.25, "O274": 0.13}, "hyperfine_couplings_MHz": [{"atom": "O261", "isotope": "O-17", "isotropic": -28.0, "principal_values": [-121.4, 17.5, 19.8]}, {"atom": "N286", "isotope": "N-14", "isotropic": 41.6, "principal_values": [6.0, 7.5, 111.4]}, {"atom": "O274", "isotope": "O-17", "isotropic": -19.0, "principal_values": [-66.0, 3.5, 5.3]}, {"atom": "Hf47", "isotope": "Hf-177", "isotropic": 41.6, "principal_values": [36.5, 37.1, 51.3]}], "localised_orbitals": [{"eV": 0.45, "spin": "up", "filling": 1.0, "share_on_the_near_atoms": 0.94, "largest_shares": {"N286": 0.42, "O261": 0.26, "O274": 0.18}}, {"eV": 3.72, "spin": "down", "filling": 0.0, "share_on_the_near_atoms": 0.93, "largest_shares": {"N286": 0.46, "O261": 0.22, "O274": 0.11}}], "included_correction_for_periodic_images_eV": 0.82}, {"charge": "+3", "net_spin_moment_mu_B": 2, "atoms": [{"atom": "N286", "bonds_angstrom": {"O149": 1.246, "Al180": 2.058, "Hf47": 2.481}, "bond_angles_degrees": [90.8, 99.9, 125.5], "iao_charge": -0.05}, {"atom": "O149", "bonds_angstrom": {"N286": 1.246, "Al157": 2.179, "Zr42": 2.379}, "bond_angles_degrees": [90.4, 111.6, 115.3], "iao_charge": -0.28, "iao_charge_in_the_clean_stack": -0.81}, {"atom": "Hf49", "bonds_angstrom": {"O125": 1.978, "O115": 2.021, "O141": 2.058, "O139": 2.164, "O107": 2.17, "O265": 2.387}, "iao_charge": 1.64, "iao_charge_in_the_clean_stack": 1.6}, {"atom": "Al161", "bonds_angstrom": {"O238": 1.733, "O271": 1.782, "O141": 1.801, "O211": 1.841}, "bond_angles_degrees": [88.0, 102.8, 102.9, 108.9, 110.6, 133.9], "iao_charge": 1.34, "iao_charge_in_the_clean_stack": 1.31}, {"atom": "Al180", "bonds_angstrom": {"O265": 1.77, "O237": 1.783, "O211": 1.789, "O137": 1.798, "N286": 2.058}, "iao_charge": 1.21, "iao_charge_in_the_clean_stack": 1.2}], "new_bonds_angstrom": {"Hf47–N286": 2.48, "O149–Al157": 2.18, "O149–N286": 1.25, "Al153–O255": 2.13, "Al180–N286": 2.06, "Al200–O254": 1.86}, "broken_bonds_angstrom": {"Hf49–O149": 3.32, "O149–Al161": 2.57, "O149–Al180": 2.58}, "largest_move_of_a_host_atom_angstrom": {"within 5 Å": 0.93, "beyond": 0.24}, "hirshfeld_spins": {"N286": 1.13, "O149": 0.46}, "hyperfine_couplings_MHz": [{"atom": "N286", "isotope": "N-14", "isotropic": 28.1, "principal_values": [-9.5, 42.6, 51.1]}, {"atom": "O149", "isotope": "O-17", "isotropic": -18.6, "principal_values": [-49.2, -29.0, 22.5]}, {"atom": "Al180", "isotope": "Al-27", "isotropic": 9.5, "principal_values": [5.2, 5.5, 17.9]}, {"atom": "O137", "isotope": "O-17", "isotropic": -6.7, "principal_values": [-15.8, -2.3, -2.1]}], "localised_orbitals": [{"eV": 2.63, "spin": "down", "filling": 0.0, "share_on_the_near_atoms": 0.94, "largest_shares": {"N286": 0.5, "O149": 0.22}}, {"eV": 3.29, "spin": "down", "filling": 0.0, "share_on_the_near_atoms": 0.91, "largest_shares": {"N286": 0.55, "O149": 0.17}}], "included_correction_for_periodic_images_eV": 0.52}, {"charge": "+2", "net_spin_moment_mu_B": 1, "atoms": [{"atom": "N286", "bonds_angstrom": {"O149": 1.345, "Al157": 2.245, "Al161": 2.284, "Zr42": 2.319}, "bond_angles_degrees": [77.1, 87.5, 108.2, 112.3, 114.5, 139.5], "iao_charge": -0.36}, {"atom": "Zr42", "bonds_angstrom": {"O94": 2.073, "O131": 2.079, "O130": 2.13, "O227": 2.142, "O114": 2.186, "O107": 2.245, "N286": 2.319}, "iao_charge": 1.58, "iao_charge_in_the_clean_stack": 1.64}, {"atom": "O149", "bonds_angstrom": {"N286": 1.345, "Al180": 1.847, "Hf47": 2.314}, "bond_angles_degrees": [97.4, 99.7, 129.1], "iao_charge": -0.4, "iao_charge_in_the_clean_stack": -0.81}, {"atom": "Hf49", "bonds_angstrom": {"O125": 1.994, "O115": 2.033, "O141": 2.04, "O107": 2.165, "O139": 2.168, "O265": 2.376}, "iao_charge": 1.63, "iao_charge_in_the_clean_stack": 1.6}, {"atom": "Al161", "bonds_angstrom": {"O238": 1.785, "O271": 1.791, "O141": 1.836, "O211": 1.841, "N286": 2.284}, "iao_charge": 1.28, "iao_charge_in_the_clean_stack": 1.31}], "new_bonds_angstrom": {"Zr42–N286": 2.32, "Hf47–O149": 2.31, "O149–N286": 1.34, "Al153–O255": 2.16, "Al157–N286": 2.24, "Al161–N286": 2.28, "Al200–O254": 1.87}, "broken_bonds_angstrom": {"Zr42–O149": 3.02, "Hf49–O149": 3.99, "O149–Al161": 3.06}, "largest_move_of_a_host_atom_angstrom": {"within 5 Å": 1.93, "beyond": 0.23}, "hirshfeld_spins": {"N286": 0.53, "O149": 0.25}, "hyperfine_couplings_MHz": [{"atom": "O149", "isotope": "O-17", "isotropic": -32.2, "principal_values": [-124.2, 13.0, 14.6]}, {"atom": "N286", "isotope": "N-14", "isotropic": 19.1, "principal_values": [-13.3, -11.1, 81.6]}, {"atom": "Al157", "isotope": "Al-27", "isotropic": 7.0, "principal_values": [1.8, 1.9, 17.2]}, {"atom": "O131", "isotope": "O-17", "isotropic": -7.7, "principal_values": [-16.7, -3.3, -3.0]}], "localised_orbitals": [{"eV": -0.04, "spin": "up", "filling": 1.0, "share_on_the_near_atoms": 0.8, "largest_shares": {"N286": 0.34, "O149": 0.21, "O137": 0.07}}, {"eV": 0.16, "spin": "up", "filling": 1.0, "share_on_the_near_atoms": 0.81, "largest_shares": {"N286": 0.41, "O149": 0.2}}, {"eV": 0.44, "spin": "down", "filling": 1.0, "share_on_the_near_atoms": 0.9, "largest_shares": {"N286": 0.47, "O149": 0.21}}, {"eV": 2.99, "spin": "down", "filling": 0.0, "share_on_the_near_atoms": 0.94, "largest_shares": {"N286": 0.47, "O149": 0.21}}], "included_correction_for_periodic_images_eV": 0.2}, {"charge": "+1", "net_spin_moment_mu_B": 0, "atoms": [{"atom": "N286", "bonds_angstrom": {"O149": 1.501, "Al157": 2.062, "Al161": 2.193, "Zr42": 2.242, "Hf49": 2.853}, "iao_charge": -0.6}, {"atom": "Zr42", "bonds_angstrom": {"O131": 2.08, "O94": 2.117, "O130": 2.148, "O227": 2.15, "O114": 2.213, "O107": 2.238, "N286": 2.242}, "iao_charge": 1.57, "iao_charge_in_the_clean_stack": 1.64}, {"atom": "O149", "bonds_angstrom": {"N286": 1.501, "Al180": 1.804, "Hf47": 2.231}, "bond_angles_degrees": [95.6, 97.1, 130.3], "iao_charge": -0.56, "iao_charge_in_the_clean_stack": -0.81}, {"atom": "Hf49", "bonds_angstrom": {"O141": 2.036, "O125": 2.053, "O115": 2.056, "O107": 2.165, "O139": 2.249, "O265": 2.288, "N286": 2.853}, "iao_charge": 1.62, "iao_charge_in_the_clean_stack": 1.6}, {"atom": "Al161", "bonds_angstrom": {"O271": 1.792, "O238": 1.802, "O141": 1.844, "O211": 1.844, "N286": 2.193}, "iao_charge": 1.27, "iao_charge_in_the_clean_stack": 1.31}], "new_bonds_angstrom": {"Zr42–N286": 2.24, "Hf47–O149": 2.23, "Hf49–N286": 2.85, "O149–N286": 1.5, "Al157–N286": 2.06, "Al161–N286": 2.19, "Al200–O254": 1.89}, "broken_bonds_angstrom": {"Zr42–O149": 2.96, "Hf49–O149": 3.83, "O149–Al161": 3.08}, "largest_move_of_a_host_atom_angstrom": {"within 5 Å": 1.95, "beyond": 0.24}, "localised_orbitals": [{"eV": 0.51, "spin": "both", "filling": 1.0, "share_on_the_near_atoms": 0.89, "largest_shares": {"N286": 0.45, "O149": 0.19}}, {"eV": 0.83, "spin": "both", "filling": 1.0, "share_on_the_near_atoms": 0.93, "largest_shares": {"N286": 0.42, "O149": 0.25}}], "included_correction_for_periodic_images_eV": 0.03}, {"charge": "0", "net_spin_moment_mu_B": 1, "atoms": [{"atom": "N286", "bonds_angstrom": {"Al200": 1.877, "Al180": 1.895, "Hf47": 2.165}, "bond_angles_degrees": [95.8, 102.9, 156.0], "iao_charge": -0.75}], "new_bonds_angstrom": {"Hf47–N286": 2.16, "Al180–N286": 1.89, "Al200–N286": 1.88}, "largest_move_of_a_host_atom_angstrom": {"within 5 Å": 0.13, "beyond": 0.04}, "hirshfeld_spins": {"N286": 0.7}, "hyperfine_couplings_MHz": [{"atom": "N286", "isotope": "N-14", "isotropic": 18.1, "principal_values": [-19.5, -18.8, 92.6]}, {"atom": "O149", "isotope": "O-17", "isotropic": -26.9, "principal_values": [-44.2, -18.2, -18.2]}, {"atom": "Al200", "isotope": "Al-27", "isotropic": -30.5, "principal_values": [-31.8, -30.7, -29.1]}, {"atom": "O261", "isotope": "O-17", "isotropic": -12.2, "principal_values": [-23.6, -6.6, -6.4]}], "localised_orbitals": [{"eV": 0.15, "spin": "up", "filling": 1.0, "share_on_the_near_atoms": 0.4, "largest_shares": {"N286": 0.21, "O149": 0.08, "O148": 0.05, "O132": 0.04}}, {"eV": 0.6, "spin": "up", "filling": 1.0, "share_on_the_near_atoms": 0.85, "largest_shares": {"N286": 0.53, "O211": 0.1}}, {"eV": 0.95, "spin": "down", "filling": 1.0, "share_on_the_near_atoms": 0.89, "largest_shares": {"N286": 0.59}}, {"eV": 3.8, "spin": "down", "filling": 0.0, "share_on_the_near_atoms": 0.94, "largest_shares": {"N286": 0.62}}], "included_correction_for_periodic_images_eV": 0.0}, {"charge": "−1", "net_spin_moment_mu_B": 0, "atoms": [{"atom": "N286", "bonds_angstrom": {"Al200": 1.846, "Al180": 1.866, "Al192": 2.067, "Hf47": 2.113}, "bond_angles_degrees": [89.2, 91.7, 96.3, 99.3, 131.1, 135.7], "iao_charge": -1.07}], "new_bonds_angstrom": {"Hf47–N286": 2.11, "Al180–N286": 1.87, "Al192–N286": 2.07, "Al200–N286": 1.85}, "largest_move_of_a_host_atom_angstrom": {"within 5 Å": 0.28, "beyond": 0.16}, "localised_orbitals": [{"eV": 0.38, "spin": "both", "filling": 1.0, "share_on_the_near_atoms": 0.71, "largest_shares": {"N286": 0.22, "O137": 0.12, "O130": 0.09, "O274": 0.09}}, {"eV": 1.05, "spin": "both", "filling": 1.0, "share_on_the_near_atoms": 0.89, "largest_shares": {"N286": 0.54, "O228": 0.09}}, {"eV": 1.35, "spin": "both", "filling": 1.0, "share_on_the_near_atoms": 0.91, "largest_shares": {"N286": 0.57, "O211": 0.09}}], "included_correction_for_periodic_images_eV": 0.06, "near_atoms_angstrom": {"N286": [0.08, -0.39, 0.19], "Al200": [1.21, 1.07, 0.32], "Al180": [-1.77, -0.64, 0.1], "Hf47": [0.49, -0.96, -1.8], "Al192": [0.28, -2.33, 0.86], "O261": [2.38, -0.3, -0.72], "O137": [-1.5, -1.58, -1.51], "O283": [0.38, 2.23, 1.46], "O149": [-2.19, 1.45, -0.66], "O227": [1.03, 2.27, -1.07], "O211": [-2.19, 0.17, 1.66], "O130": [-0.61, 0.51, -2.81], "O237": [-1.54, -2.32, 0.95], "O274": [0.96, -2.73, -0.77], "Al172": [2.83, -0.99, 0.91], "O217": [2.66, 0.7, 1.58], "O228": [1.7, -1.84, 1.98]}}], "higher_forms_with_the_passivant": {"charge +4": {"HSE06": [{"eV_higher": 0.16, "net_spin_moment_mu_B": 1, "new_bonds_angstrom": {"Hf47–O99": 2.16, "Al153–O255": 2.16, "Al172–O243": 1.86, "Al200–O254": 1.85, "O261–N286": 1.35, "O274–N286": 1.36}, "broken_bonds_angstrom": {"Zr41–O274": 2.95, "O149–Al180": 2.7, "Al172–O261": 3.29, "Al201–O243": 2.61}}, {"eV_higher": 0.28, "net_spin_moment_mu_B": 1, "new_bonds_angstrom": {"Hf47–O99": 2.08, "Hf47–N286": 2.27, "Hf50–O100": 2.53, "Al172–O243": 1.86, "Al200–O254": 1.83, "O261–N286": 1.31, "O274–N286": 1.35}, "broken_bonds_angstrom": {"Zr41–O274": 3.05, "Hf47–O261": 3.14, "Al172–O261": 2.84, "Al201–O243": 2.41}}], "r²SCAN": [{"eV_higher": 0.1, "net_spin_moment_mu_B": 1, "new_bonds_angstrom": {"Hf47–O99": 2.18, "Al153–O255": 2.18, "Al172–O243": 1.85, "Al200–O254": 1.85, "O261–N286": 1.37, "O274–N286": 1.39}, "broken_bonds_angstrom": {"Zr45–O261": 2.92, "O149–Al180": 2.7, "Al172–O261": 3.34, "Al201–O243": 2.59}}, {"eV_higher": 0.21, "net_spin_moment_mu_B": 1, "new_bonds_angstrom": {"Hf47–O99": 2.09, "Hf47–N286": 2.28, "Hf50–O100": 2.56, "Al172–O243": 1.87, "Al200–O254": 1.83, "O261–N286": 1.32, "O274–N286": 1.38}, "broken_bonds_angstrom": {"Zr41–O274": 3.01, "Hf47–O261": 3.14, "Al172–O261": 2.85, "Al201–O243": 2.35}}, {"eV_higher": 0.46, "net_spin_moment_mu_B": 1, "new_bonds_angstrom": {"Zr41–O264": 2.65, "Hf47–O99": 2.19, "Hf50–O100": 2.57, "Al172–O243": 1.91, "Al180–O274": 2.14, "Al192–O231": 1.97, "Al200–O254": 1.83, "Al200–N286": 1.95, "O261–N286": 1.31, "O274–N286": 1.36}, "broken_bonds_angstrom": {"Zr41–O274": 4.46, "Al172–O261": 3.45, "Al200–O261": 2.76}}, {"eV_higher": 0.67, "net_spin_moment_mu_B": 1, "new_bonds_angstrom": {"Hf47–N286": 2.47, "Al153–O255": 2.16, "Al172–O243": 1.9, "Al185–O230": 2.14, "Al192–O231": 1.88, "Al192–N286": 2.22, "Al200–O254": 1.86, "O274–N286": 1.15}, "broken_bonds_angstrom": {"Zr41–O274": 2.9, "Hf47–O274": 3.07, "O149–Al180": 2.64, "Al172–O261": 3.36, "Al192–O274": 2.85}}]}, "charge +3": {"r²SCAN": [{"eV_higher": 0.26, "net_spin_moment_mu_B": 0, "new_bonds_angstrom": {"Hf47–N286": 2.27, "O149–N286": 1.29, "Al153–O255": 2.11, "Al180–N286": 1.87, "Al200–O254": 1.87}, "broken_bonds_angstrom": {"Hf49–O149": 2.95, "O149–Al161": 2.7, "O149–Al180": 2.49}}, {"eV_higher": 0.41, "net_spin_moment_mu_B": 0, "new_bonds_angstrom": {"Hf47–O99": 2.21, "Hf47–N286": 2.15, "Al172–O243": 1.89, "Al200–O254": 1.84, "O261–N286": 1.43, "O274–N286": 1.5}, "broken_bonds_angstrom": {"Hf47–O261": 2.96, "Al172–O261": 2.95}}, {"eV_higher": 0.57, "net_spin_moment_mu_B": 0, "new_bonds_angstrom": {"Zr45–N286": 2.66, "Hf47–N286": 2.16, "Al172–O243": 1.89, "Al200–O254": 1.86, "O261–N286": 1.48, "O274–N286": 1.47}, "broken_bonds_angstrom": {"Zr45–O261": 3.46, "Al172–O261": 3.33, "Al201–O243": 2.39}}, {"eV_higher": 1.0, "net_spin_moment_mu_B": 0, "new_bonds_angstrom": {"Hf47–O99": 2.35, "Al161–O265": 2.1, "Al172–O243": 1.83, "Al200–O254": 1.84, "Al200–N286": 1.93, "O261–N286": 1.25}, "broken_bonds_angstrom": {"Zr43–O265": 3.12, "O149–Al180": 2.64, "Al172–O261": 3.32, "Al200–O261": 2.62, "Al201–O243": 2.65}}, {"eV_higher": 1.09, "net_spin_moment_mu_B": 0, "new_bonds_angstrom": {"Hf47–O99": 2.36, "Hf47–N286": 2.36, "Al161–O265": 2.08, "Al172–O243": 1.85, "Al200–O254": 1.86, "Al200–N286": 1.95, "O261–N286": 1.26}, "broken_bonds_angstrom": {"Zr43–O265": 3.15, "O149–Al180": 2.71, "Al172–O261": 2.75, "Al200–O261": 2.51, "Al201–O243": 2.65}}]}, "charge +2": {"HSE06": [{"eV_higher": 0.08, "net_spin_moment_mu_B": 1, "new_bonds_angstrom": {"Hf47–N286": 2.28, "O149–Al157": 2.06, "O149–N286": 1.37, "Al153–O255": 2.17, "Al180–N286": 1.89, "Al200–O254": 1.88}, "broken_bonds_angstrom": {"Hf49–O149": 3.24, "O149–Al161": 2.5, "O149–Al180": 2.53}}], "r²SCAN": [{"eV_higher": 0.08, "net_spin_moment_mu_B": 1, "new_bonds_angstrom": {"Hf47–N286": 2.28, "O149–Al157": 2.06, "O149–N286": 1.39, "Al153–O255": 2.17, "Al180–N286": 1.89, "Al200–O254": 1.88}, "broken_bonds_angstrom": {"Hf49–O149": 3.21, "O149–Al161": 2.47, "O149–Al180": 2.52}}, {"eV_higher": 0.42, "net_spin_moment_mu_B": 1, "new_bonds_angstrom": {"Zr42–N286": 2.39, "Hf47–N286": 2.62, "O149–N286": 1.42, "Al153–O255": 2.17, "Al180–N286": 2.0, "Al200–O254": 1.87}}, {"eV_higher": 0.62, "net_spin_moment_mu_B": 1, "new_bonds_angstrom": {"Hf47–O99": 2.75, "Hf47–N286": 2.21, "Al200–O254": 1.87, "Al200–N286": 1.91, "O261–N286": 1.39}, "broken_bonds_angstrom": {"Al200–O261": 2.6}}, {"eV_higher": 0.79, "net_spin_moment_mu_B": 1, "new_bonds_angstrom": {"Hf47–N286": 2.21, "Al161–O265": 2.07, "Al172–O243": 1.98, "Al195–O217": 2.28, "Al200–O254": 1.87, "Al200–N286": 1.9, "O261–N286": 1.36}, "broken_bonds_angstrom": {"Zr43–O265": 3.14, "Hf47–O261": 3.0, "O149–Al180": 2.69, "Al200–O261": 2.57, "Al201–O243": 2.67}}, {"eV_higher": 0.84, "net_spin_moment_mu_B": 1, "new_bonds_angstrom": {"Hf47–N286": 2.07, "O137–N286": 1.39, "Al153–O255": 2.15, "Al180–N286": 1.78, "Al200–O254": 1.87}, "broken_bonds_angstrom": {"O137–Al180": 2.3, "O149–Al180": 2.8}}]}, "charge +1": {"r²SCAN": [{"eV_higher": 0.52, "net_spin_moment_mu_B": 0, "new_bonds_angstrom": {"Hf47–N286": 2.1, "Al200–O254": 1.86, "Al200–N286": 1.86, "O261–N286": 1.47}, "broken_bonds_angstrom": {"Hf47–O261": 2.88, "Al200–O261": 2.67}}, {"eV_higher": 0.69, "net_spin_moment_mu_B": 0, "new_bonds_angstrom": {"Hf47–N286": 2.27, "Al172–O274": 2.1, "Al180–N286": 1.95, "Al192–O231": 1.98, "Al200–N286": 1.98, "O274–N286": 1.58}, "broken_bonds_angstrom": {"Zr41–O274": 3.51}}, {"eV_higher": 0.72, "net_spin_moment_mu_B": 0, "new_bonds_angstrom": {"Hf47–N286": 2.53, "Al161–O265": 1.98, "Al180–N286": 2.0, "Al192–N286": 2.21, "Al200–N286": 1.96, "O211–N286": 1.59}, "broken_bonds_angstrom": {"Zr43–O265": 3.3, "O149–Al180": 2.48, "Al161–O211": 2.55}}, {"eV_higher": 0.81, "net_spin_moment_mu_B": 2, "new_bonds_angstrom": {"Hf47–N286": 2.39, "Al180–N286": 2.01, "Al200–O254": 2.06, "Al200–N286": 2.04}}, {"eV_higher": 1.34, "net_spin_moment_mu_B": 0, "new_bonds_angstrom": {"Hf47–N286": 2.03, "O137–N286": 1.63, "Al180–N286": 1.77, "Al192–N286": 2.09, "Al200–O254": 1.87}, "broken_bonds_angstrom": {"O149–Al180": 2.7}}]}, "charge 0": {"HSE06": [{"eV_higher": 0.06, "net_spin_moment_mu_B": 1, "new_bonds_angstrom": {"Hf47–N286": 2.29, "Al180–N286": 1.96, "Al192–N286": 2.26, "Al200–N286": 1.9}}], "r²SCAN": [{"eV_higher": 0.04, "net_spin_moment_mu_B": 1, "new_bonds_angstrom": {"Hf47–N286": 2.29, "Al180–N286": 1.96, "Al192–N286": 2.24, "Al200–N286": 1.9}}, {"eV_higher": 0.31, "net_spin_moment_mu_B": 1, "new_bonds_angstrom": {"Hf47–N286": 2.32, "Hf50–O223": 2.62, "Al172–O274": 1.85, "Al180–N286": 1.93, "Al192–O231": 2.27, "Al192–N286": 2.2, "Al195–O217": 2.0, "Al200–N286": 1.92}, "broken_bonds_angstrom": {"O149–Al180": 2.46, "Al172–O217": 3.11}}, {"eV_higher": 0.62, "net_spin_moment_mu_B": 1, "new_bonds_angstrom": {"Hf47–N286": 2.1, "Al180–N286": 1.85, "Al192–N286": 2.02, "Al200–O254": 1.89}}]}, "charge −1": {"r²SCAN": [{"eV_higher": 1.01, "net_spin_moment_mu_B": 0, "new_bonds_angstrom": {"Hf47–N286": 2.02, "O131–Al165": 2.2, "O137–Al192": 2.15, "O145–Al192": 1.88, "Al171–O228": 1.96, "Al180–N286": 1.8, "Al200–N286": 1.81}, "broken_bonds_angstrom": {"O149–Al180": 2.78, "Al192–O228": 3.1}}]}}, "run_times": ["r²SCAN relaxation in our DFT code, 14 runs (284 to 285 atoms): 143 to 477 s each on 16 vCPUs (AMD EPYC).", "search of the defect's forms with the learned potential PET-MAD, 4 runs (284 to 285 atoms): 156 to 437 s each on 16 vCPUs (AMD EPYC, Intel Xeon).", "r²SCAN single point with a search for lower states in our DFT code, 4 runs (284 to 285 atoms): 300 to 779 s each on 16 vCPUs (AMD EPYC).", "r²SCAN rough single points on the proposed forms in our DFT code, 7 runs (284 to 285 atoms): 72 to 294 s each on 16 vCPUs (AMD EPYC, AMD EPYC 9755, Intel Xeon 6975P-C).", "relaxations with a learned potential, and not DFT, 18 runs (284 to 285 atoms): 7 to 24 s each on one shared H100.", "HSE06 relaxation in our DFT code, 4 runs (284 to 285 atoms): 685 to 824 s each on 16 vCPUs (AMD EPYC, AMD EPYC 9755).", "HSE06 single point with a search for lower states in our DFT code (285 atoms): 51 s on one H200.", "HSE06 relaxation in our DFT code (284 atoms): 1,491 s on 32 vCPUs (Intel Xeon).", "HSE06 single point with a search for lower states in our DFT code, 11 runs (284 to 285 atoms): 49 to 129 s each on one H100.", "r²SCAN relaxation in our DFT code, 56 runs (285 atoms): 13 to 32 s each on one H100.", "r²SCAN single point with a search for lower states in our DFT code, 11 runs (285 atoms): 17 to 33 s each on one H100.", "HSE06 relaxation in our DFT code, 11 runs (285 atoms): 19 to 45 s each on one H100.", "HISS single point with a search for lower states in our DFT code, 3 runs (284 atoms): 1,507 to 3,506 s each on 32 vCPUs (AMD EPYC, Intel Xeon).", "HISS single point with a search for lower states in our DFT code (285 atoms): 72 s on one H200.", "TASK single point with a search for lower states in our DFT code, 4 runs (284 to 285 atoms): 287 to 2,453 s each on 16 vCPUs (AMD EPYC, Intel Xeon).", "HISS single point with a search for lower states in our DFT code, 7 runs (285 atoms): 71 to 156 s each on one H100.", "TASK single point with a search for lower states in our DFT code, 7 runs (285 atoms): 17 to 40 s each on one H100."]}